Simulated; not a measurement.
{"formula": "C16H14", "space_group": "P2_1", "property": "effective masses", "method": {"name": "r²SCAN+rVV10 without spin–orbit coupling or phonons, as the bare bands' conductivity masses, averaged over each edge's carriers at 300 K", "program": "The DFT code and BoltzTraP2 26.3.1"}, "notes": ["A carrier's mass is the harmonic mean over directions.", "The distance to the next band is the least at one k-point, among the states within 0.1 eV of the edge.", "Values are capped at 50 mₑ. A heavier mass is only rough, and the interpolation's noise can make it far too light.", "Coordinates of k are in the reciprocal axes of the conventional cell.", "The remaining notes are on the crystal's structure and ground state.", "In a crystal of molecules, the gap in r²SCAN+rVV10 was typically 35 to 45% narrower than by G₀W₀ in our tests."], "caution": "Some of these results are doubtful; see the notes after them.", "structure": {"cell": {"a": 8.606, "b": 5.566, "c": 12.041, "beta": 110.83}, "sites": [["C", "2a", 0.0236, 0.0016, 0.1658], ["C", "2a", 0.0658, 0.6925, 0.904], ["C", "2a", 0.0668, 0.309, 0.8128], ["C", "2a", 0.1501, 0.0266, 0.5566], ["C", "2a", 0.1829, 0.0245, 0.4515], ["C", "2a", 0.1974, 0.8331, 0.6344], ["C", "2a", 0.2075, 0.0021, 0.2141], ["C", "2a", 0.2381, 0.6905, 0.95], ["C", "2a", 0.2397, 0.3087, 0.8578], ["C", "2a", 0.2629, 0.8291, 0.4216], ["C", "2a", 0.2776, 0.6381, 0.6061], ["C", "2a", 0.2971, 0.8284, 0.3096], ["C", "2a", 0.2964, 0.1509, 0.1722], ["C", "2a", 0.3098, 0.6354, 0.5012], ["C", "2a", 0.3264, 0.5, 0.9263], ["C", "2a", 0.4098, 0.6807, 0.2923], ["H", "2a", 0.0009, 0.8464, 0.9214], ["H", "2a", 0.0006, 0.1581, 0.7601], ["H", "2a", 0.0863, 0.1795, 0.5764], ["H", "2a", 0.1454, 0.1768, 0.3918], ["H", "2a", 0.1701, 0.8303, 0.7156], ["H", "2a", 0.2388, 0.273, 0.0991], ["H", "2a", 0.3023, 0.8409, 1.004], ["H", "2a", 0.3063, 0.1585, 0.8384], ["H", "2a", 0.3131, 0.4847, 0.6651], ["H", "2a", 0.3695, 0.4793, 0.4804], ["H", "2a", 0.4308, 0.1535, 0.2114], ["H", "2a", 0.4285, 0.68, 0.208], ["H", "2a", 0.4611, 0.5016, 0.961], ["H", "2a", 0.4855, 0.5588, 0.3601]], "relaxed_in": "r²SCAN+rVV10", "starting_structure": "a measured one from the Crystallography Open Database"}, "values": {"electron_mass_mₑ": 2.8, "electron_masses_by_direction_mₑ": {"along b": 1.4, "along a": 2.8, "normal to the ab plane": "over 50"}, "electron_density_of_states_mass_mₑ": 5.6, "effective_density_of_conduction_states_at_300_K_per_cm3": 3.3e+20, "conduction_bottom_at": "near k = (0, 0.44, 0.29)", "distance_to_the_next_conduction_band_eV": 0.0, "hole_mass_mₑ": 4.8, "hole_masses_by_direction_mₑ": {"along b": 2.2, "along a": 6.5, "normal to the ab plane": "over 50"}, "hole_density_of_states_mass_mₑ": 7.9, "effective_density_of_valence_states_at_300_K_per_cm3": 5.6e+20, "valence_top_at": "zone-boundary point k = (0, 0.5, 0)", "distance_to_the_next_valence_band_eV": 0.0}, "ground_state": {"method": "r²SCAN+rVV10", "program": "dft", "energy_above_hull_meV_per_atom": 179, "magnetic_order": "none"}, "notes_on_the_results": {"notes": ["Electrons, whose edge lies at a point near k = (0, 0.44, 0.29): 1.43 mₑ along b, 2.76 along a and 50 normal to the ab plane, with a harmonic mean of 2.77. Their density-of-states mass, with all bands and valleys, is 5.62 mₑ. Two bands meet at the edge, to within 5 meV.", "The valence band comes within 0.02 eV of its top at a point near k = (0, 0.44, 0.29) too.", "Holes, whose edge lies at the zone-boundary point k = (0, 0.5, 0): 2.22 mₑ along b, 6.45 along a and 78 normal to the ab plane, with a harmonic mean of 4.85. Their band comes within 0.02 eV of that edge at a point near k = (0, 0.44, 0.29), where the gap counts as direct. Their density-of-states mass, with all bands and valleys, is 7.91 mₑ. Two bands meet at the edge, to within 5 meV.", "The remaining notes are on the crystal's structure and ground state.", "Its volume ends 6% smaller than in the measured structure from which it began. The calculation leaves out thermal and zero-point expansion."], "on_the_method": {"known_error": "We have no test on crystals of molecules or on bands as narrow as its holes', whose masses depend strongly on the functional, and whose real carriers often hop as small polarons."}}, "run_times": {"this_property": ["r²SCAN+rVV10 single point with band energies, 6 runs (60 atoms, 18 k-points): from 9 s (bands at 2 k-points) to 1.8 min (bands at 320 k-points) on 16 vCPUs (AMD EPYC), summing to 5.4 min.", "BoltzTraP2, band interpolation and Boltzmann transport (60 atoms, 6 bands, 377 irreducible k-points): 4 s on 4 vCPUs (Intel Xeon).", "Together these used 86 vCPU-minutes."]}}